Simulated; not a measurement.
{"formula": "RbYHg2F8", "space_group": "C2/m", "property": "spin–orbit splittings at the band edges", "method": {"name": "r²SCAN with spin–orbit coupling", "program": "dft", "known_error": "In our tests on 11 semiconductors with no atom heavier than tellurium, r²SCAN's split-off energies were typically 5% under the measured ones (in Carrier and Wei, arXiv:cond-mat/0403409), while its gaps are usually too narrow, and its spin splittings have had only one test against measurement (Sakano et al., arXiv:1205.3005)."}, "notes": ["The bands, and so the gap, were made self-consistent with spin–orbit coupling, with no atom moved.", "The crystal has an inversion, which with time reversal keeps every level twofold, so no band's spins are split.", "Coordinates of k are in the reciprocal axes of the conventional cell.", "The remaining notes are on the crystal's structure and ground state.", "The gap of a halide in r²SCAN is typically 25 to 35% too narrow, by our tests.", "With spin–orbit coupling a gap in r²SCAN is usually too narrow, so it needn't be nearer the real one than the gap without."], "values": {"r²SCAN_gap_without_the_coupling_eV": 3.08, "r²SCAN_gap_with_the_coupling_eV": 2.94, "valence_top_at": "zone-boundary point k = (0, 0, 0.5)", "conduction_bottom_at": "Γ", "valence_spin_splitting_meV": 0, "valence_spin_splitting_coefficient_α_eV_Å": 0, "conduction_spin_splitting_meV": 0, "conduction_spin_splitting_coefficient_α_eV_Å": 0}, "structure": {"cell": {"a": 12.107, "b": 3.855, "c": 8.349, "beta": 98.45}, "sites": [["Rb", "2a", 0, 0, 0], ["Y", "2c", 0, 0, 0.5], ["Hg", "4i", 0.2693, 0, 0.2034], ["F", "4i", 0.1133, 0, 0.3122], ["F", "4i", 0.1176, 0, 0.7472], ["F", "4i", 0.3279, 0, 0.9533], ["F", "4i", 0.3972, 0, 0.4538]], "relaxed_in": "r²SCAN", "starting_structure": "a calculated one from the Alexandria database"}, "ground_state": {"method": "r²SCAN", "program": "dft", "energy_above_hull_meV_per_atom": 64, "magnetic_order": "none"}, "notes_on_the_results": {"notes": ["Without the coupling, neither edge is a threefold level that lies clear of the other bands, so no split-off energy is given.", "The remaining notes are on the crystal's structure and ground state.", "The crystal's relaxation began in space group P-1 with 12 atoms in the primitive cell, and ended within 0.03 Å of the higher symmetry of space group C2/m."]}, "run_times": {"this_property": ["r²SCAN+SOC single point with band energies (12 atoms, 48 k-points, with a search for the band edges over many further k-points): 15 s on 16 vCPUs (Intel Xeon)."]}}